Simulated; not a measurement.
{"formula": "CsCrCl3", "space_group": "C2/c", "property": "altermagnetism and spin splitting", "method": {"name": "r²SCAN+U+rVV10 (U = 1 eV on Cr)", "program": "dft", "known_error": "Its classing of a given order agreed with a second analysis for all 137 antiferromagnets in our tests, so it is as sure as the calculated order and structure."}, "notes": ["The remaining notes are on the crystal's structure and ground state.", "In our tests on five chlorides and bromides, the gap in r²SCAN with a U was up to 1.5 eV too narrow.", "r²SCAN+U+rVV10 can choose the wrong magnetic order, or give one to a crystal that really has none.", "With a U, an order of the d orbitals can distort a crystal far more than it really does."], "values": {"is_altermagnet": false, "largest_spin_moment_within_a_sphere_μB": 3.42, "best_other_order_less_best_altermagnet_meV_per_magnetic_atom": -0.2}, "measured": ["Measured on CsCrCl3 (phase not stated): ordered moment 3.2 μB (for Cr, neutron diffraction)."], "structure": {"cell": {"a": 7.249, "b": 12.278, "c": 6.157, "beta": 92.73}, "sites": [["Cs", "4e", 0, 0.3366, 0.25], ["Cr", "4a", 0, 0, 0], ["Cl", "4e", 0, 0.8464, 0.25], ["Cl", "8f", 0.2431, 0.0841, 0.218]], "relaxed_in": "r²SCAN+U+rVV10 (U = 1 eV on Cr)", "starting_structure": "a calculated one from the Materials Project"}, "ground_state": {"method": "r²SCAN+U+rVV10", "program": "dft", "energy_above_hull_meV_per_atom": 0, "magnetic_order": "antiferromagnetic"}, "notes_on_the_results": {"notes": ["In the calculated order, spins are opposed in all of the Cr–Cr pairs at 3.08 Å. The real crystal's pattern can be another.", "It isn't an altermagnet, since a translation takes one spin's atoms to the other's, which makes the two spins' bands the same at every k-point. Of the orders that were searched, the best altermagnet lies within 0.5 meV per Cr of it, which is too close to rank. The two oppose about the same shares of the near pairs of spins, so a list of orders by those shares may show them as one.", "The remaining notes are on the crystal's structure and ground state.", "The crystal's relaxation began in space group C2/m with 10 atoms in the primitive cell, and didn't keep that symmetry."]}}